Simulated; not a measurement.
{"formula": "TlCaCl3", "space_group": "Cmcm", "property": "relaxed structure and formation energy", "method": {"name": "r²SCAN+rVV10", "program": "our DFT code"}, "notes": ["A learned potential took the relaxation's first steps, and DFT finished it. No distortion of lower symmetry was looked for, except any that an order of spins or orbitals brings, so the crystal may be unstable against one.", "The values with spin–orbit coupling rest on a further run, with no atom moved. All the others leave it out. In our tests on six compounds, our DFT code and VASP differed by 0.01 eV per atom on average in the coupling's effect on the formation energy.", "The hull is built from a list of measured and predicted phases of these elements, in the same method. Most of those were relaxed by a learned potential and then loosely by DFT, which in a few left the potential's cell as it was.", "Without spin–orbit coupling, which lowers free atoms of Tl, Pb, Bi and Po, the cohesive energy is too high.", "A label such as Cl1 counts that element's sites, in the structure's order.", "The formation energy is relative to hcp Tl, fcc Ca and Cl₂ molecules.", "The relaxed crystal is itself among the listed phases, one from the Materials Project.", "Without spin–orbit coupling, the gap in r²SCAN+rVV10 of a halide of Tl or Pb is typically about 10% too narrow.", "With spin–orbit coupling a gap in r²SCAN+rVV10 is usually too narrow, so it needn't be nearer the real one than the gap without."], "caution": "Some of these results are doubtful; see the notes after them.", "structure": {"cell": {"a": 4.04, "b": 13.256, "c": 10.3}, "sites": [["Tl", "4c", 0, 0.2566, 0.25], ["Ca", "4a", 0, 0, 0], ["Cl", "4c", 0, 0.9382, 0.25], ["Cl", "8f", 0, 0.3652, 0.5457]], "relaxed_in": "r²SCAN+rVV10", "before_relaxation": {"source": "a calculated one from the Materials Project", "space_group": "Cmcm", "cell": {"a": 4.071, "b": 13.548, "c": 10.339}, "sites": [["Tl", "4c", 0, 0.2584, 0.25], ["Ca", "4a", 0, 0, 0], ["Cl", "4c", 0, 0.936, 0.25], ["Cl", "8f", 0, 0.3676, 0.5472]]}}, "values": {"formation_energy_eV_per_atom": -2.191, "energy_above_hull_meV_per_atom": 0, "cohesive_energy_eV_per_atom": 3.89, "band_gap_eV": 4.45, "gap_is_direct": false, "least_direct_gap_eV": 4.63, "density_g_per_cm3": 4.22, "volume_Å3_per_atom": 27.58, "magnetic_order": "none", "formation_energy_with_spin_orbit_eV_per_atom": -2.154, "band_gap_with_spin_orbit_eV": 4.15, "least_direct_gap_with_spin_orbit_eV": 4.41, "dimensions_of_bonding": 3, "is_polar": false, "nearest_neighbours_Å": {"Ca–Cl": 2.7, "Tl–Cl": 3.14}, "neighbours": {"Tl": "8 Cl (2 at 3.14, 4 at 3.33 and 2 at 3.37 Å)", "Ca": "6 Cl (2 at 2.70 and 4 at 2.74 Å) [CaCl₆ octahedron, angles 85 to 95°]", "Cl1": "2 Ca at 2.70 Å (145° apart) and 2 Tl at 3.14 Å", "Cl2": "2 Ca at 2.74 Å (95° apart) and 3 Tl (2 at 3.33 and 1 at 3.37 Å)"}, "lowest_mixture_of_other_formulas": [{"formula": "Tl2CaCl4", "space_group": "Pbam", "share_of_atoms": 0.7, "formation_energy_eV_per_atom": -1.9, "structure_is_by_analogy": true}, {"formula": "CaCl2", "space_group": "Pbca", "share_of_atoms": 0.3, "formation_energy_eV_per_atom": -2.808, "structure_is_by_analogy": true}], "energy_above_that_mixture_meV_per_atom": -19}, "measured": ["Measured on TlCaCl3 (phase not stated): density 3.77 g/cm³."], "notes_on_the_results": {"notes": ["Through its 8 Cl, Tl shares faces with 2 Tl, edges with 4 Tl and 6 Ca, and corners with 4 Ca. Through its 6 Cl, Ca shares edges with 6 Tl and 2 Ca, and corners with 4 Tl and 2 Ca (Ca–Cl–Ca 145°).", "The CaCl₂ in the mixture lies 10 meV per atom below a measured form, which is in space group Pnnm (COD 1011280).", "Learned potentials relaxed some other structures of this formula and put them higher, and DFT didn't calculate them, so one may still be lower. The nearest is in space group Cm, and is estimated to lie about 40 meV per atom higher.", "No moments survive from a start with parallel spins.", "The band gap is indirect, from Γ to the zone-boundary point k = (0, 1, 0). The least direct gap lies at the zone-boundary point k = (0, 1, 0). Here k is in the reciprocal axes of the conventional cell."], "on_the_method": {"known_error": "On compounds with a large volume per atom in our tests, it missed measured formation enthalpies by 0.06 eV per atom and volumes by 1.7% on average. Its competing phases and elements may have used any of our builds. Put on one zero, their energies agreed within 0.13 meV per atom in nine of ten, but about one magnetic run in fifty ended in another state."}}, "run_times": {"relaxation_and_ground_state": ["Our DFT code, r²SCAN+rVV10 single point, 2 runs (10 atoms): 8 s (24 k-points) and 19 s (48 k-points, spin-polarised) on 4 vCPUs (Intel Xeon).", "Our DFT code, r²SCAN+rVV10 relaxation, 2 runs (10 atoms): 11 s (48 k-points, 6 steps) and 16 s (162 k-points, 2 steps) on 4 vCPUs.", "Our DFT code, r²SCAN+rVV10 single point with band energies, 2 runs (10 atoms, 48 k-points): 13 s (bands at 8 k-points) and 17 s (bands at 51 k-points) on 4 vCPUs (Intel Xeon).", "Our DFT code, r²SCAN+rVV10+SOC single point with band energies (10 atoms, 24 k-points, bands at 12 k-points): 22 s on 4 vCPUs (Intel Xeon Platinum 8488C).", "Our DFT code, r²SCAN+rVV10+SOC single point with band energies (10 atoms, 24 k-points, with a search for the band edges over many further k-points): 9 s on 16 vCPUs (AMD EPYC).", "Together these used 9.5 vCPU-minutes."]}}